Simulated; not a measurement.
{"material": "amorphous SiO₂/largely crystalline HfO₂ with an oxide layer of 75% Nb and 25% Sr", "family": "dipole layers between amorphous silica and largely crystalline hafnia", "design": {"dopant": "Sr", "codopant": "Nb", "share": 75}, "added_cations_1e14_per_cm2": {"Nb": 5.44, "Sr": 1.81}, "method": "Learned potentials made this structure. NEP89 quenched the two films, and PET-MAD relaxed them, and then, with every mass set to 25 u, melted the middle of the stack at 5000 K, held it at 3200 K for 4.5 ps, cooled it to 1400 K in 9 ps and then to 100 K, and relaxed it. r²SCAN at 500 eV (PAW, Γ point, dipole correction) then relaxed it for up to 12 steps, towards 0.12 eV/Å. Atoms tagged 0 stayed where the potentials put them, and those tagged 2 moved as one body. The undoped stacks' and crystalline oxides' values were calculated beforehand in the DFT code, with the same PAW files. A threshold shift is the vacuum step of a blank, which is the same stack with a layer of HfO₂, less this stack's.", "check_against_measurements": "This method missed its check: for six elements, differences between mean shifts were 0.32 V off, where 0.25 was allowed and predicting no change gives 0.44. That supports a large change's direction, and not its size. The other quantities are unchecked. No measured shift was compared for Nb. Measured with Sr alone, in other stacks: the most negative of five caps of unknown dose (Kirsch et al., Applied Physics Letters, 2008), whose shifts were 0.25 to 0.6 V in size (Sivasubramani et al., VLSI Symposium 2007).", "limits": "There is no silicon channel, gate metal or fixed charge, and the layer was put at the interface by hand. The potentials have no explicit long-range electrostatics. PET-MAD's energies favour large dipoles more than r²SCAN's do, so it probably exaggerates differences between layers. The slab's free faces can set its gap. The melt's height is fixed by an assumed volume for each oxide, which the added thickness mostly repeats.", "note": "This is one small glass. Its step scatters from glass to glass by 0.6 to 1.2 V, depending on the layer, so only the mean of many is a prediction. A state's shares are as the DFT code divides it among the atoms, and another division would give other shares.", "zero_of_the_shifts": "The blank only adds HfO₂ to HfO₂, which should shift nothing, yet its vacuum step lies 0.26 ± 0.05 V from that of the stack with no layer, for an unknown cause. So the zero of these shifts is unsure by about that much, and those from the blank were mostly more negative than the measured ones.", "threshold_shift_of_all_cells_V": {"mean": -0.516, "standard_error": 0.071, "cells": 128, "mean_from_the_stack_with_no_layer": -0.252}, "r2SCAN": {"vacuum_step_hafnia_less_silica_eV": -1.896, "slab_gap_eV": 3.286, "highest_filled_state_shares": {"O": 0.96, "Si": 0.01, "Hf": 0.02, "Nb": 0.01, "Sr": 0.01}, "lowest_empty_state_shares": {"O": 0.34, "Si": 0.0, "Hf": 0.08, "Nb": 0.57, "Sr": 0.0}, "threshold_shift_V": 0.251, "largest_force_left_eV_per_angstrom": 0.246, "dopants": {"Nb": {"effective_coordination_number": 4.71, "oxygen_bond_angstrom": 1.921, "share_of_its_oxygens_on_Si": 0.22, "share_of_its_oxygens_on_Hf": 0.59}, "Sr": {"effective_coordination_number": 5.27, "oxygen_bond_angstrom": 2.522, "share_of_its_oxygens_on_Si": 0.09, "share_of_its_oxygens_on_Hf": 0.45}}, "Si_O_Si_bridges": 45, "oxygens_on_one_Si": 6, "O_O_bonds": 0}, "structure_from_the_learned_potentials": {"cell_angstrom": [10.5, 10.5, 30.0], "elements": "O O O O O O Si Si Si O O O Si O Si Si Si Si O O O O O Si O O O Si O O Si O O O Si O O O Si O O Si O O O O O Si Si O Si O O O O O Si O O Si O Si O Si Si Si O O Si O O O O Hf Hf O Hf Hf O O Hf O O O Hf O O O O O O O Hf O Hf O O O O O Hf Hf O O O Hf Hf Hf O Hf O Hf O O O Hf O Hf O O O O O Hf O O O O O Hf O O Hf O Hf O O O Hf O O Hf Hf O O O Nb O Nb Nb O O Nb O O O Nb O O Sr Nb O O O O O Sr O O", "tags": "1100110000001101000110000111010110110110110000010000101110000101010101111222211212222121212221212122212221121111211212122121111222121111111122121111111111111111111111111", "positions_angstrom": [[2.515, 2.783, 11.399], [3.826, 5.192, 10.862], [2.245, 6.961, 6.131], [9.739, 0.756, 5.345], [0.425, 1.255, 11.181], [6.388, 10.282, 10.695], [4.377, 3.445, 6.913], [8.325, 4.834, 6.693], [2.793, 5.748, 7.06], [3.972, 4.904, 6.28], [1.731, 2.239, 8.983], [9.006, 8.667, 5.672], [3.732, 0.11, 12.003], [4.436, 9.239, 12.617], [6.05, 4.673, 8.921], [7.506, 0.425, 11.66], [5.438, 9.182, 6.749], [8.047, 7.608, 6.47], [8.058, 1.578, 7.115], [4.281, 1.477, 12.73], [3.815, 7.748, 10.623], [2.16, 9.079, 7.882], [0.265, 2.458, 6.921], [9.608, 6.411, 8.704], [4.755, 3.789, 8.473], [6.974, 3.9, 9.983], [2.289, 7.542, 12.788], [10.38, 10.206, 11.191], [3.973, 8.956, 6.074], [8.636, 4.299, 12.049], [6.451, 1.424, 6.993], [7.308, 2.042, 11.775], [3.704, 4.07, 13.286], [10.213, 9.863, 7.552], [9.919, 4.984, 11.321], [0.274, 3.833, 10.566], [1.187, 9.284, 5.474], [5.672, 6.156, 9.433], [3.087, 2.607, 12.902], [9.506, 5.06, 7.806], [9.346, 6.04, 10.226], [4.558, 5.026, 12.315], [5.422, 9.258, 8.392], [1.712, 4.614, 7.531], [3.032, 2.526, 6.799], [6.487, 8.022, 6.343], [5.645, 2.652, 6.281], [4.109, 6.415, 9.782], [9.346, 2.083, 6.255], [3.34, 6.514, 8.372], [2.411, 8.58, 6.346], [6.914, 4.845, 7.54], [7.467, 10.337, 13.151], [8.411, 7.38, 8.078], [0.642, 9.461, 9.994], [8.833, 10.478, 10.868], [1.212, 2.5, 10.516], [0.404, 7.352, 8.475], [8.251, 6.157, 5.756], [1.647, 2.975, 7.554], [6.047, 0.08, 6.189], [3.771, 7.815, 12.25], [5.942, 1.275, 8.526], [7.248, 3.622, 11.551], [10.173, 9.781, 5.931], [5.38, 0.017, 9.468], [8.738, 3.546, 5.771], [3.983, 0.203, 10.352], [0.667, 8.96, 8.496], [6.065, 4.426, 12.341], [2.209, 10.458, 12.554], [4.489, 5.925, 15.776], [2.459, 7.104, 20.542], [2.086, 4.488, 23.123], [9.083, 4.482, 23.129], [0.334, 0.347, 22.831], [0.339, 7.072, 24.224], [7.302, 8.387, 20.476], [0.515, 1.454, 18.688], [7.337, 5.598, 22.844], [7.162, 3.194, 16.837], [7.337, 0.348, 22.838], [5.588, 5.928, 24.655], [0.318, 3.069, 22.64], [3.835, 1.819, 24.224], [9.084, 4.274, 20.901], [2.084, 0.679, 24.641], [9.702, 6.134, 17.188], [5.583, 3.116, 24.609], [2.108, 9.588, 21.019], [2.094, 8.372, 24.587], [3.853, 8.321, 22.636], [0.33, 1.82, 24.223], [8.03, 6.912, 19.526], [3.844, 7.074, 24.224], [8.97, 1.744, 20.313], [9.09, 8.369, 24.601], [5.425, 7.192, 20.256], [2.09, 5.932, 24.647], [2.077, 3.119, 24.59], [5.589, 9.734, 23.12], [0.454, 8.332, 20.536], [9.086, 0.674, 24.649], [3.838, 0.348, 22.829], [5.594, 8.37, 24.599], [7.236, 3.046, 20.427], [5.528, 0.389, 19.291], [5.589, 4.483, 23.132], [5.248, 3.582, 17.016], [3.883, 2.988, 20.502], [0.176, 6.553, 19.742], [1.936, 5.456, 19.419], [5.58, 0.674, 24.647], [0.427, 4.069, 18.845], [1.282, 0.908, 16.094], [7.333, 1.82, 24.231], [5.624, 1.721, 20.723], [9.085, 9.733, 23.122], [2.021, 1.751, 20.749], [9.092, 5.926, 24.653], [3.843, 3.07, 22.643], [9.794, 0.71, 14.158], [3.841, 5.596, 22.839], [0.635, 2.654, 16.789], [7.293, 9.782, 19.037], [5.59, 4.169, 21.014], [6.831, 9.16, 15.485], [9.076, 3.117, 24.607], [7.331, 3.067, 22.646], [2.087, 9.738, 23.116], [9.154, 9.192, 20.966], [0.335, 5.595, 22.838], [2.139, 0.33, 19.349], [2.047, 4.222, 21.05], [0.238, 2.776, 20.474], [6.939, 1.693, 18.492], [10.411, 9.118, 12.425], [5.536, 9.608, 21.001], [8.865, 0.723, 18.383], [3.624, 4.333, 19.034], [0.333, 8.319, 22.638], [7.341, 7.074, 24.231], [9.099, 5.397, 19.035], [7.343, 8.318, 22.641], [0.252, 5.903, 12.339], [1.953, 2.16, 13.936], [3.778, 4.779, 16.949], [0.832, 6.434, 15.003], [0.49, 7.494, 13.443], [9.549, 5.514, 15.421], [9.108, 2.43, 17.296], [7.051, 1.615, 15.562], [3.993, 8.21, 20.551], [9.022, 6.906, 14.176], [7.721, 4.849, 15.748], [7.527, 4.175, 18.725], [7.888, 0.034, 15.06], [1.086, 9.026, 14.732], [2.322, 3.692, 16.516], [1.063, 7.974, 16.86], [1.067, 0.39, 14.234], [3.866, 9.411, 19.041], [2.587, 6.26, 17.738], [9.016, 10.25, 16.674], [3.802, 1.479, 18.922], [10.303, 3.822, 15.35], [6.444, 6.914, 14.711], [0.728, 9.352, 18.861], [4.729, 6.591, 12.849]]}, "structure_after_r2SCAN": {"cell_angstrom": [10.5, 10.5, 30.0], "elements": "O O O O O O Si Si Si O O O Si O Si Si Si Si O O O O O Si O O O Si O O Si O O O Si O O O Si O O Si O O O O O Si Si O Si O O O O O Si O O Si O Si O Si Si Si O O Si O O O O Hf Hf O Hf Hf O O Hf O O O Hf O O O O O O O Hf O Hf O O O O O Hf Hf O O O Hf Hf Hf O Hf O Hf O O O Hf O Hf O O O O O Hf O O O O O Hf O O Hf O Hf O O O Hf O O Hf Hf O O O Nb O Nb Nb O O Nb O O O Nb O O Sr Nb O O O O O Sr O O", "tags": "1100110000001101000110000111010110110110110000010000101110000101010101111222211212222121212221212122212221121111211212122121111222121111111122121111111111111111111111111", "positions_angstrom": [[2.462, 2.899, 11.448], [3.854, 5.317, 10.864], [2.245, 6.961, 6.131], [9.739, 0.756, 5.345], [0.421, 1.336, 11.154], [6.407, 10.323, 10.728], [4.377, 3.445, 6.913], [8.325, 4.834, 6.693], [2.793, 5.748, 7.06], [3.972, 4.904, 6.28], [1.731, 2.239, 8.983], [9.006, 8.667, 5.672], [3.853, 0.27, 11.954], [4.522, 9.388, 12.584], [6.05, 4.673, 8.921], [7.551, 0.478, 11.673], [5.438, 9.182, 6.749], [8.047, 7.608, 6.47], [8.058, 1.578, 7.115], [4.333, 1.653, 12.697], [4.051, 7.892, 10.509], [2.16, 9.079, 7.882], [0.265, 2.458, 6.921], [9.608, 6.411, 8.704], [4.755, 3.789, 8.473], [6.986, 3.921, 9.986], [2.4, 7.689, 12.503], [10.393, 10.3, 11.146], [3.973, 8.956, 6.074], [8.665, 4.364, 12.058], [6.451, 1.424, 6.993], [7.356, 2.096, 11.773], [3.711, 4.227, 13.283], [10.213, 9.863, 7.552], [9.946, 5.03, 11.299], [0.252, 3.885, 10.488], [1.187, 9.284, 5.474], [5.719, 6.173, 9.391], [3.113, 2.754, 12.918], [9.506, 5.06, 7.806], [9.326, 6.087, 10.234], [4.605, 5.15, 12.309], [5.422, 9.258, 8.392], [1.712, 4.614, 7.531], [3.032, 2.526, 6.799], [6.487, 8.022, 6.343], [5.645, 2.652, 6.281], [4.175, 6.487, 9.739], [9.346, 2.083, 6.255], [3.34, 6.514, 8.372], [2.411, 8.58, 6.346], [6.914, 4.845, 7.54], [7.605, 10.426, 13.179], [8.411, 7.38, 8.078], [0.64, 9.479, 9.992], [8.841, 10.506, 10.824], [1.214, 2.575, 10.496], [0.404, 7.352, 8.475], [8.251, 6.157, 5.756], [1.647, 2.975, 7.554], [6.047, 0.08, 6.189], [3.927, 7.956, 12.124], [5.942, 1.275, 8.526], [7.276, 3.678, 11.554], [10.173, 9.781, 5.931], [5.424, 0.024, 9.46], [8.738, 3.546, 5.771], [4.037, 0.314, 10.317], [0.667, 8.96, 8.496], [6.086, 4.486, 12.331], [2.317, 10.641, 12.442], [4.965, 6.041, 15.552], [3.028, 7.589, 20.36], [2.703, 4.96, 22.958], [9.7, 4.954, 22.964], [0.951, 0.819, 22.666], [0.956, 7.544, 24.059], [7.894, 8.831, 20.35], [1.249, 2.034, 18.372], [7.954, 6.069, 22.679], [7.671, 3.415, 16.75], [7.954, 0.82, 22.673], [6.205, 6.4, 24.49], [0.935, 3.54, 22.475], [4.452, 2.291, 24.059], [9.667, 4.703, 20.783], [2.701, 1.151, 24.476], [10.01, 6.375, 16.989], [6.2, 3.588, 24.443], [2.69, 10.061, 20.82], [2.711, 8.844, 24.422], [4.47, 8.793, 22.47], [0.947, 2.292, 24.058], [8.686, 7.266, 19.655], [4.461, 7.546, 24.058], [9.67, 2.171, 20.118], [9.707, 8.841, 24.436], [5.99, 7.679, 20.028], [2.707, 6.404, 24.482], [2.695, 3.59, 24.425], [6.206, 10.205, 22.954], [1.024, 8.845, 20.351], [9.703, 1.146, 24.484], [4.456, 0.82, 22.664], [6.211, 8.842, 24.434], [7.886, 3.445, 20.265], [6.154, 0.834, 19.155], [6.206, 4.955, 22.966], [5.776, 3.859, 16.955], [4.523, 3.472, 20.336], [0.8, 7.191, 19.293], [2.52, 5.944, 19.241], [6.198, 1.145, 24.481], [0.976, 4.644, 18.844], [1.627, 0.752, 15.919], [7.95, 2.292, 24.066], [6.253, 2.161, 20.595], [9.702, 10.205, 22.956], [2.629, 2.203, 20.586], [9.709, 6.398, 24.488], [4.46, 3.541, 22.477], [9.95, 0.911, 14.165], [4.458, 6.068, 22.674], [1.207, 2.703, 16.193], [7.897, 10.181, 18.905], [6.227, 4.62, 20.824], [7.182, 9.242, 15.515], [9.694, 3.589, 24.441], [7.948, 3.538, 22.48], [2.704, 10.209, 22.95], [9.74, 9.687, 20.832], [0.952, 6.066, 22.673], [2.742, 0.855, 19.146], [2.701, 4.698, 20.886], [0.878, 3.252, 20.303], [7.631, 2.09, 18.452], [10.543, 9.383, 12.492], [6.121, 10.068, 20.85], [9.594, 1.034, 18.224], [4.212, 4.806, 18.853], [0.95, 8.791, 22.473], [7.958, 7.545, 24.065], [9.702, 5.803, 18.926], [7.96, 8.79, 22.475], [0.362, 5.924, 12.266], [2.049, 2.282, 14.044], [4.237, 4.978, 16.775], [1.149, 6.61, 14.827], [0.671, 7.578, 13.308], [9.871, 5.672, 15.258], [9.712, 2.602, 16.972], [7.313, 1.708, 15.666], [4.57, 8.692, 20.376], [9.299, 7.106, 14.037], [8.094, 4.985, 15.505], [8.199, 4.535, 18.527], [8.167, 0.168, 15.092], [1.314, 9.051, 14.606], [2.842, 3.791, 16.344], [1.26, 8.27, 16.821], [1.184, 0.347, 14.06], [4.447, 9.88, 18.867], [3.028, 6.517, 17.432], [9.416, 10.388, 16.607], [4.446, 1.957, 18.801], [10.723, 4.07, 15.038], [6.78, 7.143, 14.451], [1.108, 9.995, 18.73], [4.834, 6.729, 12.778]]}, "run_times": ["melt and quench of 2 cells with the learned potential PET-MAD, 64 runs (169 atoms): 2,205 to 4,944 s each on 4 vCPUs (AMD EPYC, Intel Xeon).", "r²SCAN relaxation, 128 runs (169 atoms): 111 to 1,099 s each on 16 vCPUs (AMD EPYC, Intel Xeon).", "HSE06 single point, 4 runs (169 atoms): 455 to 618 s each on 16 vCPUs (AMD EPYC)."]}